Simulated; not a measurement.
{"material": "amorphous SiO₂/largely crystalline HfO₂ with an oxide layer of 50% Ba and 50% Tl", "family": "dipole layers between amorphous silica and largely crystalline hafnia", "design": {"dopant": "Tl", "codopant": "Ba", "share": 50}, "added_cations_1e14_per_cm2": {"Ba": 3.63, "Tl": 3.63}, "method": "Learned potentials made this structure. NEP89 quenched the two films, and PET-MAD relaxed them, and then, with every mass set to 25 u, melted the middle of the stack at 5000 K, held it at 3200 K for 4.5 ps, cooled it to 1400 K in 9 ps and then to 100 K, and relaxed it. r²SCAN at 500 eV (PAW, Γ point, dipole correction) then relaxed it for up to 12 steps, towards 0.12 eV/Å. Atoms tagged 0 stayed where the potentials put them, and those tagged 2 moved as one body. The undoped stacks' and crystalline oxides' values were calculated beforehand in the DFT code, with the same PAW files. A threshold shift is the vacuum step of a blank, which is the same stack with a layer of HfO₂, less this stack's.", "check_against_measurements": "This method missed its check: for six elements, differences between mean shifts were 0.32 V off, where 0.25 was allowed and predicting no change gives 0.44. That supports a large change's direction, and not its size. The other quantities are unchecked. No measured shift was compared for Ba. No measured shift was compared for Tl.", "limits": "There is no silicon channel, gate metal or fixed charge, and the layer was put at the interface by hand. The potentials have no explicit long-range electrostatics. PET-MAD's energies favour large dipoles more than r²SCAN's do, so it probably exaggerates differences between layers. The slab's free faces can set its gap. The melt's height is fixed by an assumed volume for each oxide, which the added thickness mostly repeats.", "note": "This is one small glass. Its step scatters from glass to glass by 0.6 to 1.2 V, depending on the layer, so only the mean of many is a prediction. A state's shares are as the DFT code divides it among the atoms, and another division would give other shares.", "zero_of_the_shifts": "The blank only adds HfO₂ to HfO₂, which should shift nothing, yet its vacuum step lies 0.26 ± 0.05 V from that of the stack with no layer, for an unknown cause. So the zero of these shifts is unsure by about that much, and those from the blank were mostly more negative than the measured ones.", "threshold_shift_of_all_cells_V": {"mean": -1.198, "standard_error": 0.087, "cells": 123, "mean_from_the_stack_with_no_layer": -0.944}, "r2SCAN": {"vacuum_step_hafnia_less_silica_eV": 0.442, "slab_gap_eV": 3.092, "highest_filled_state_shares": {"Si": 0.0, "O": 0.93, "Hf": 0.05, "Tl": 0.01, "Ba": 0.0}, "lowest_empty_state_shares": {"Si": 0.04, "O": 0.4, "Hf": 0.01, "Tl": 0.5, "Ba": 0.04}, "threshold_shift_V": -1.689, "largest_force_left_eV_per_angstrom": 0.058, "dopants": {"Ba": {"effective_coordination_number": 6.1, "oxygen_bond_angstrom": 2.755, "share_of_its_oxygens_on_Si": 0.42, "share_of_its_oxygens_on_Hf": 0.75}, "Tl": {"effective_coordination_number": 3.7, "oxygen_bond_angstrom": 2.597, "share_of_its_oxygens_on_Si": 0.47, "share_of_its_oxygens_on_Hf": 0.73}}, "Si_O_Si_bridges": 43, "oxygens_on_one_Si": 10, "O_O_bonds": 0}, "structure_from_the_learned_potentials": {"cell_angstrom": [10.5, 10.5, 29.0], "elements": "Si O O O O O O Si O Si O O Si O Si Si O O O O O O O Si O Si Si Si O Si O O Si O Si O O O Si Si O O O O O O Si Si O O O O O O Si Si O O O O O Si Si O O O O Si O Si O Si Hf O O Hf O O Hf Hf Hf O O Hf O O Hf O O O O O O Hf Hf O O Hf O O O O O O O O Hf O O Hf O O Hf Hf O O Hf O O O O O O Hf O Hf O O O Hf O O O Hf Hf Hf Hf O O O O O Hf Hf O Tl O Ba Ba Tl Tl O O O O Tl Ba Ba", "tags": "11101010101011101001100101010110001111101001011000011100110100110100000121111222111222112121221211121112111222122122121122212111121221212121222211111111111111", "positions_angstrom": [[7.333, 3.406, 13.661], [2.98, 9.912, 10.881], [1.184, 9.185, 13.984], [4.388, 4.452, 5.967], [4.031, 7.45, 10.136], [7.135, 4.186, 5.9], [1.804, 1.743, 11.598], [8.097, 5.47, 6.275], [8.468, 2.462, 14.221], [2.338, 1.19, 5.711], [6.533, 2.753, 12.335], [5.652, 2.505, 7.344], [5.542, 7.649, 9.525], [6.721, 6.54, 9.852], [8.948, 4.646, 11.413], [0.326, 8.301, 8.336], [8.01, 8.262, 11.607], [5.387, 7.601, 7.944], [7.51, 8.94, 6.878], [6.336, 1.559, 9.727], [4.941, 1.985, 16.692], [2.685, 3.723, 7.679], [7.8, 0.941, 7.468], [1.169, 3.193, 10.916], [9.202, 10.196, 5.322], [6.12, 1.51, 11.362], [0.176, 9.542, 5.654], [1.0, 7.962, 12.928], [9.549, 5.746, 5.574], [3.142, 1.017, 10.912], [9.524, 6.141, 11.118], [5.148, 8.707, 5.682], [6.307, 1.23, 8.116], [0.181, 9.492, 7.268], [2.718, 8.345, 10.537], [6.466, 4.071, 14.886], [9.537, 8.181, 9.345], [8.733, 9.106, 14.331], [7.31, 5.242, 9.013], [5.132, 10.328, 5.939], [5.734, 8.549, 12.813], [1.743, 5.409, 5.739], [5.978, 4.854, 8.18], [2.138, 4.389, 11.193], [0.517, 6.892, 7.546], [3.351, 1.692, 9.448], [2.972, 5.589, 17.361], [0.481, 6.482, 5.972], [0.49, 7.967, 5.186], [2.345, 2.781, 5.253], [3.814, 0.568, 5.393], [3.95, 4.681, 16.46], [1.633, 8.376, 9.333], [10.133, 3.493, 11.516], [2.765, 4.144, 6.109], [6.256, 7.944, 6.614], [7.932, 4.294, 10.185], [7.026, 0.244, 11.87], [8.501, 5.274, 7.85], [4.528, 1.311, 11.701], [6.557, 0.323, 5.276], [7.849, 10.387, 6.207], [6.639, 9.153, 11.678], [2.297, 7.613, 11.966], [1.267, 0.123, 5.081], [0.982, 2.718, 9.357], [5.297, 0.058, 7.564], [2.272, 2.344, 8.424], [1.971, 1.234, 7.294], [5.749, 4.013, 6.79], [7.004, 6.656, 5.995], [9.356, 7.751, 10.902], [10.084, 2.234, 23.483], [4.851, 0.677, 19.527], [7.446, 3.863, 20.264], [0.997, 5.633, 19.727], [1.93, 7.47, 20.136], [3.686, 3.983, 23.91], [2.244, 7.482, 22.388], [4.835, 5.731, 23.476], [10.125, 8.388, 15.362], [0.389, 6.828, 13.916], [8.946, 7.037, 16.244], [10.082, 5.734, 23.492], [6.084, 5.732, 21.891], [6.126, 0.481, 23.857], [1.307, 2.365, 19.755], [10.236, 1.776, 18.415], [8.934, 7.485, 23.919], [2.782, 7.154, 16.863], [8.938, 0.49, 23.918], [2.231, 9.749, 18.126], [8.935, 3.982, 23.913], [4.833, 9.229, 23.482], [3.235, 8.105, 18.658], [0.834, 9.227, 21.907], [8.812, 4.716, 17.558], [5.71, 3.757, 17.0], [10.316, 3.964, 19.955], [0.877, 3.985, 23.856], [7.673, 8.804, 18.209], [0.631, 2.091, 15.304], [4.868, 9.262, 17.894], [3.362, 9.23, 22.094], [9.931, 6.794, 19.164], [10.301, 9.865, 16.653], [1.03, 0.941, 16.793], [8.613, 2.235, 22.094], [0.878, 0.484, 23.856], [7.499, 7.484, 22.385], [2.823, 0.433, 15.899], [3.686, 7.482, 23.909], [10.085, 9.233, 23.494], [5.529, 5.847, 19.771], [8.612, 9.236, 22.107], [3.358, 5.732, 22.093], [3.842, 0.6, 17.74], [0.841, 2.233, 21.901], [5.1, 3.791, 19.036], [7.345, 0.453, 20.238], [0.832, 5.737, 21.905], [3.365, 2.231, 22.1], [6.127, 3.989, 23.857], [6.084, 2.191, 19.828], [3.687, 0.48, 23.913], [6.23, 9.235, 19.584], [2.358, 2.0, 18.038], [1.472, 5.057, 17.708], [2.292, 4.035, 20.312], [7.5, 0.485, 22.39], [4.783, 7.779, 19.978], [8.611, 5.735, 22.104], [6.126, 7.478, 23.852], [8.234, 6.8, 18.164], [7.497, 3.985, 22.385], [8.83, 3.302, 18.831], [4.833, 2.232, 23.489], [6.402, 5.807, 17.947], [6.087, 2.238, 21.906], [7.211, 7.258, 20.137], [0.876, 7.484, 23.866], [6.087, 9.228, 21.9], [2.248, 3.982, 22.384], [2.249, 0.481, 22.386], [10.488, 8.528, 11.765], [3.907, 5.318, 12.245], [8.137, 4.701, 12.854], [7.023, 6.994, 14.257], [10.282, 4.515, 15.459], [3.658, 8.822, 14.941], [3.275, 2.434, 14.594], [7.131, 2.425, 18.037], [3.655, 5.936, 18.815], [6.039, 9.054, 10.15], [1.875, 0.608, 20.364], [7.489, 0.175, 16.356], [10.311, 9.449, 19.6], [9.944, 0.75, 13.185]]}, "structure_after_r2SCAN": {"cell_angstrom": [10.5, 10.5, 29.0], "elements": "Si O O O O O O Si O Si O O Si O Si Si O O O O O O O Si O Si Si Si O Si O O Si O Si O O O Si Si O O O O O O Si Si O O O O O O Si Si O O O O O Si Si O O O O Si O Si O Si Hf O O Hf O O Hf Hf Hf O O Hf O O Hf O O O O O O Hf Hf O O Hf O O O O O O O O Hf O O Hf O O Hf Hf O O Hf O O O O O O Hf O Hf O O O Hf O O O Hf Hf Hf Hf O O O O O Hf Hf O Tl O Ba Ba Tl Tl O O O O Tl Ba Ba", "tags": "11101010101011101001100101010110001111101001011000011100110100110100000121111222111222112121221211121112111222122122121122212111121221212121222211111111111111", "positions_angstrom": [[7.482, 3.38, 13.508], [3.024, 9.89, 10.82], [1.247, 9.082, 13.82], [4.388, 4.452, 5.967], [4.07, 7.432, 10.063], [7.135, 4.186, 5.9], [1.83, 1.696, 11.538], [8.097, 5.47, 6.275], [8.627, 2.422, 14.004], [2.338, 1.19, 5.711], [6.591, 2.744, 12.242], [5.652, 2.505, 7.344], [5.585, 7.64, 9.52], [6.748, 6.519, 9.844], [9.009, 4.632, 11.318], [0.326, 8.301, 8.336], [8.077, 8.26, 11.534], [5.387, 7.601, 7.944], [7.51, 8.94, 6.878], [6.37, 1.536, 9.711], [5.265, 1.765, 16.324], [2.685, 3.723, 7.679], [7.8, 0.941, 7.468], [1.215, 3.164, 10.899], [9.202, 10.196, 5.322], [6.157, 1.469, 11.342], [0.176, 9.542, 5.654], [1.083, 7.863, 12.771], [9.549, 5.746, 5.574], [3.178, 0.993, 10.87], [9.571, 6.108, 10.947], [5.148, 8.707, 5.682], [6.307, 1.23, 8.116], [0.181, 9.492, 7.268], [2.769, 8.328, 10.452], [6.658, 4.037, 14.736], [9.518, 8.206, 9.284], [8.794, 8.923, 14.184], [7.32, 5.221, 9.011], [5.132, 10.328, 5.939], [5.798, 8.428, 12.758], [1.743, 5.409, 5.739], [5.978, 4.854, 8.18], [2.208, 4.332, 11.185], [0.517, 6.892, 7.546], [3.376, 1.69, 9.413], [3.271, 5.333, 17.014], [0.481, 6.482, 5.972], [0.49, 7.967, 5.186], [2.345, 2.781, 5.253], [3.814, 0.568, 5.393], [4.254, 4.432, 16.124], [1.665, 8.388, 9.266], [10.184, 3.489, 11.459], [2.765, 4.144, 6.109], [6.256, 7.944, 6.614], [7.954, 4.235, 10.132], [7.033, 0.201, 11.872], [8.501, 5.274, 7.85], [4.563, 1.285, 11.656], [6.557, 0.323, 5.276], [7.849, 10.387, 6.207], [6.695, 9.098, 11.665], [2.374, 7.537, 11.831], [1.267, 0.123, 5.081], [0.984, 2.709, 9.337], [5.297, 0.058, 7.564], [2.272, 2.344, 8.424], [1.971, 1.234, 7.294], [5.749, 4.013, 6.79], [7.004, 6.656, 5.995], [9.385, 7.719, 10.828], [10.51, 1.979, 23.098], [5.271, 0.39, 19.091], [7.849, 3.579, 19.897], [1.36, 5.388, 19.379], [2.311, 7.232, 19.749], [4.112, 3.728, 23.524], [2.669, 7.226, 22.003], [5.26, 5.476, 23.091], [10.219, 8.189, 15.152], [0.521, 6.683, 13.703], [9.132, 6.738, 15.94], [10.508, 5.478, 23.106], [6.51, 5.477, 21.506], [6.552, 0.226, 23.472], [1.706, 2.115, 19.386], [10.612, 1.491, 18.105], [9.36, 7.229, 23.533], [3.079, 6.886, 16.502], [9.363, 0.235, 23.533], [2.572, 9.499, 17.692], [9.361, 3.727, 23.528], [5.258, 8.974, 23.096], [3.582, 7.863, 18.259], [1.259, 8.971, 21.521], [9.162, 4.473, 17.281], [6.017, 3.546, 16.75], [10.692, 3.719, 19.606], [1.303, 3.73, 23.471], [7.984, 8.521, 17.826], [0.796, 1.835, 15.01], [5.207, 9.002, 17.447], [3.787, 8.975, 21.709], [10.313, 6.568, 18.811], [10.547, 9.632, 16.434], [1.321, 0.686, 16.457], [9.039, 1.979, 21.709], [1.303, 0.228, 23.471], [7.925, 7.228, 21.999], [3.127, 0.26, 15.495], [4.111, 7.226, 23.523], [10.51, 8.978, 23.108], [5.844, 5.614, 19.446], [9.038, 8.98, 21.722], [3.784, 5.477, 21.708], [4.178, 0.355, 17.341], [1.266, 1.977, 21.515], [5.439, 3.545, 18.774], [7.75, 0.21, 19.841], [1.258, 5.481, 21.519], [3.79, 1.975, 21.714], [6.552, 3.733, 23.471], [6.465, 1.923, 19.477], [4.112, 0.224, 23.527], [6.578, 9.01, 19.185], [2.703, 1.76, 17.634], [1.787, 4.781, 17.358], [2.682, 3.786, 19.926], [7.926, 0.229, 22.005], [5.143, 7.552, 19.581], [9.037, 5.479, 21.718], [6.551, 7.223, 23.467], [8.569, 6.503, 17.908], [7.923, 3.73, 21.999], [9.219, 3.018, 18.5], [5.258, 1.976, 23.104], [6.704, 5.549, 17.601], [6.512, 1.983, 21.521], [7.577, 6.975, 19.768], [1.302, 7.229, 23.481], [6.512, 8.972, 21.514], [2.674, 3.726, 21.998], [2.675, 0.225, 22.0], [10.569, 8.459, 11.631], [3.992, 5.246, 12.265], [8.212, 4.712, 12.743], [6.922, 6.918, 14.497], [10.514, 4.323, 15.142], [3.725, 8.632, 14.585], [3.515, 2.364, 14.405], [7.47, 2.222, 17.674], [3.991, 5.693, 18.444], [6.087, 9.043, 10.129], [2.329, 0.362, 19.962], [7.73, 0.072, 16.098], [10.682, 9.22, 19.257], [10.006, 0.593, 13.03]]}, "run_times": ["melt and quench of 2 cells with the learned potential PET-MAD, 64 runs (158 atoms): 1,939 to 5,186 s each on 4 vCPUs (AMD EPYC, Intel Xeon).", "r²SCAN relaxation, 123 runs (158 atoms): 122 to 1,612 s each on 16 vCPUs (AMD EPYC, Intel Xeon).", "HSE06 single point, 4 runs (158 atoms): 371 to 1,193 s each on 16 vCPUs (AMD EPYC, Intel Xeon)."]}